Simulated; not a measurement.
{"series": "elimination from an adsorbed fragment, as the crystal changes (reaction: OH* + H* → O* + H₂(g); face: (0001); cover of the other sites: H; site: two neighbouring top atoms)", "what_changes": "the crystal", "about": "These values are gathered from the members' own records, and the series may have further members that aren't given here. A pair of members is compared in the methods that have both. The methods disagree on it if two put it in opposite orders, each by more than any stated margin, and it's otherwise too close to tell if one is within that margin. Signs are counted likewise. A percentage is null where the mean size is within the margin. Agreement between methods doesn't show that they're right.", "quantities": [{"quantity": "the barrier from the lowest earlier minimum on the surface to the saddle, in eV", "methods_and_checks": ["Plane-wave PAW DFT on slabs in the DFT code, with no zero-point terms. A learned potential proposed the structures, r²SCAN+rVV10 converged them, and any other method is a single point on those. This sort of step hasn't been checked against measurements. Where 17 of our saddles' energies from the gas were set against experiments, mostly for small molecules on silicon and metals, r²SCAN+rVV10 was off by 0.38 eV on average (70% of their mean size), and too low in 16. On the same structures the error was 0.30 eV (55%) in rev-vdW-DF2, 0.28 eV (51%) in RPBE. RPBE has no dispersion term, so can put a state that dispersion binds, as it does a large adsorbed molecule, far too high. The methods' agreement is therefore also counted without it."], "members": [{"member": "AlN, at two neighbouring top atoms (Al–OH and Al–H), with one top atom in four uncovered", "note": "Its own record lists a doubt.", "r²SCAN+rVV10": 0.73, "HSE06-D3(BJ)": 0.83, "rev-vdW-DF2": 0.7, "RPBE": 0.72, "ωB97M-V": 0.93}, {"member": "GaN, at two neighbouring top atoms (Ga–OH and Ga–H), with one top atom in four uncovered", "note": "Its own record lists a doubt.", "r²SCAN+rVV10": 1.43, "HSE06-D3(BJ)": 1.55, "rev-vdW-DF2": 1.35, "RPBE": 1.45, "ωB97M-V": 1.62}, {"member": "InN, at two neighbouring top atoms (In–OH and In–H), with one top atom in four uncovered", "note": "Its own record lists a doubt.", "r²SCAN+rVV10": 1.32, "HSE06-D3(BJ)": 1.47, "rev-vdW-DF2": 1.24, "RPBE": 1.28, "ωB97M-V": 1.62}], "agreement": {"margin": 0.03, "all methods but RPBE": {"on_each_member's_sign": {"agree": 3, "disagree": 0}, "on_each_pair's_order": {"agree": 2, "disagree": 0, "too_close_to_tell": 1}}, "all methods": {"on_each_member's_sign": {"agree": 3, "disagree": 0}, "on_each_pair's_order": {"agree": 2, "disagree": 0, "too_close_to_tell": 1}}, "HSE06-D3(BJ) against r²SCAN+rVV10": {"on_each_member's_sign": {"agree": 3, "disagree": 0}, "on_each_pair's_order": {"agree": 3, "disagree": 0}, "mean_difference": 0.123, "mean_absolute_difference_as_percent_of_the_mean_size": 10.6, "mean_absolute_difference_in_changes_between_members_as_percent_of_their_mean_size": 7.1}, "rev-vdW-DF2 against r²SCAN+rVV10": {"on_each_member's_sign": {"agree": 3, "disagree": 0}, "on_each_pair's_order": {"agree": 3, "disagree": 0}, "mean_difference": -0.0633, "mean_absolute_difference_as_percent_of_the_mean_size": 5.5, "mean_absolute_difference_in_changes_between_members_as_percent_of_their_mean_size": 7.1}, "ωB97M-V against r²SCAN+rVV10": {"on_each_member's_sign": {"agree": 3, "disagree": 0}, "on_each_pair's_order": {"agree": 2, "disagree": 0, "too_close_to_tell": 1}, "mean_difference": 0.23, "mean_absolute_difference_as_percent_of_the_mean_size": 19.8, "mean_absolute_difference_in_changes_between_members_as_percent_of_their_mean_size": 15.7}, "RPBE against r²SCAN+rVV10": {"on_each_member's_sign": {"agree": 3, "disagree": 0}, "on_each_pair's_order": {"agree": 3, "disagree": 0}, "mean_difference": -0.01, "mean_absolute_difference_as_percent_of_the_mean_size": 2.0, "mean_absolute_difference_in_changes_between_members_as_percent_of_their_mean_size": 8.6}}}, {"quantity": "the largest rise on the whole way from the reactants to the products, any desorption included, in eV", "methods_and_checks": ["Plane-wave PAW DFT on slabs in the DFT code, with no zero-point terms. A learned potential proposed the structures, r²SCAN+rVV10 converged them, and any other method is a single point on those. This sort of step hasn't been checked against measurements. Where 17 of our saddles' energies from the gas were set against experiments, mostly for small molecules on silicon and metals, r²SCAN+rVV10 was off by 0.38 eV on average (70% of their mean size), and too low in 16. On the same structures the error was 0.30 eV (55%) in rev-vdW-DF2, 0.28 eV (51%) in RPBE. RPBE has no dispersion term, so can put a state that dispersion binds, as it does a large adsorbed molecule, far too high. The methods' agreement is therefore also counted without it."], "members": [{"member": "AlN, at two neighbouring top atoms (Al–OH and Al–H), with one top atom in four uncovered", "note": "Its own record lists a doubt.", "r²SCAN+rVV10": 0.73, "HSE06-D3(BJ)": 0.83, "rev-vdW-DF2": 0.7, "RPBE": 0.72, "ωB97M-V": 0.93}, {"member": "GaN, at two neighbouring top atoms (Ga–OH and Ga–H), with one top atom in four uncovered", "note": "Its own record lists a doubt.", "r²SCAN+rVV10": 1.43, "HSE06-D3(BJ)": 1.55, "rev-vdW-DF2": 1.35, "RPBE": 1.45, "ωB97M-V": 1.62}, {"member": "InN, at two neighbouring top atoms (In–OH and In–H), with one top atom in four uncovered", "note": "Its own record lists a doubt.", "r²SCAN+rVV10": 1.32, "HSE06-D3(BJ)": 1.47, "rev-vdW-DF2": 1.24, "RPBE": 1.28, "ωB97M-V": 1.62}], "agreement": {"margin": 0.03, "all methods but RPBE": {"on_each_member's_sign": {"agree": 3, "disagree": 0}, "on_each_pair's_order": {"agree": 2, "disagree": 0, "too_close_to_tell": 1}}, "all methods": {"on_each_member's_sign": {"agree": 3, "disagree": 0}, "on_each_pair's_order": {"agree": 2, "disagree": 0, "too_close_to_tell": 1}}, "HSE06-D3(BJ) against r²SCAN+rVV10": {"on_each_member's_sign": {"agree": 3, "disagree": 0}, "on_each_pair's_order": {"agree": 3, "disagree": 0}, "mean_difference": 0.123, "mean_absolute_difference_as_percent_of_the_mean_size": 10.6, "mean_absolute_difference_in_changes_between_members_as_percent_of_their_mean_size": 7.1}, "rev-vdW-DF2 against r²SCAN+rVV10": {"on_each_member's_sign": {"agree": 3, "disagree": 0}, "on_each_pair's_order": {"agree": 3, "disagree": 0}, "mean_difference": -0.0633, "mean_absolute_difference_as_percent_of_the_mean_size": 5.5, "mean_absolute_difference_in_changes_between_members_as_percent_of_their_mean_size": 7.1}, "ωB97M-V against r²SCAN+rVV10": {"on_each_member's_sign": {"agree": 3, "disagree": 0}, "on_each_pair's_order": {"agree": 2, "disagree": 0, "too_close_to_tell": 1}, "mean_difference": 0.23, "mean_absolute_difference_as_percent_of_the_mean_size": 19.8, "mean_absolute_difference_in_changes_between_members_as_percent_of_their_mean_size": 15.7}, "RPBE against r²SCAN+rVV10": {"on_each_member's_sign": {"agree": 3, "disagree": 0}, "on_each_pair's_order": {"agree": 3, "disagree": 0}, "mean_difference": -0.01, "mean_absolute_difference_as_percent_of_the_mean_size": 2.0, "mean_absolute_difference_in_changes_between_members_as_percent_of_their_mean_size": 8.6}}}, {"quantity": "the reaction energy, in eV", "methods_and_checks": ["Plane-wave PAW DFT on slabs in the DFT code, with no zero-point terms. A learned potential proposed the structures, r²SCAN+rVV10 converged them, and any other method is a single point on those. This sort of step hasn't been checked against measurements. Where 17 of our saddles' energies from the gas were set against experiments, mostly for small molecules on silicon and metals, r²SCAN+rVV10 was off by 0.38 eV on average (70% of their mean size), and too low in 16. On the same structures the error was 0.30 eV (55%) in rev-vdW-DF2, 0.28 eV (51%) in RPBE. RPBE has no dispersion term, so can put a state that dispersion binds, as it does a large adsorbed molecule, far too high. The methods' agreement is therefore also counted without it."], "members": [{"member": "AlN, at two neighbouring top atoms (Al–OH and Al–H), with one top atom in four uncovered", "note": "Its own record lists a doubt.", "r²SCAN+rVV10": 0.51, "HSE06-D3(BJ)": 0.64, "rev-vdW-DF2": 0.41, "RPBE": 0.22, "ωB97M-V": 0.6}, {"member": "GaN, at two neighbouring top atoms (Ga–OH and Ga–H), with one top atom in four uncovered", "note": "Its own record lists a doubt.", "r²SCAN+rVV10": 1.26, "HSE06-D3(BJ)": 1.4, "rev-vdW-DF2": 1.08, "RPBE": 0.96, "ωB97M-V": 1.4}, {"member": "InN, at two neighbouring top atoms (In–OH and In–H), with one top atom in four uncovered", "note": "Its own record lists a doubt.", "r²SCAN+rVV10": 1.07, "HSE06-D3(BJ)": 1.25, "rev-vdW-DF2": 0.9, "RPBE": 0.73, "ωB97M-V": 1.32}], "agreement": {"margin": 0.03, "all methods but RPBE": {"on_each_member's_sign": {"agree": 3, "disagree": 0}, "on_each_pair's_order": {"agree": 3, "disagree": 0}}, "all methods": {"on_each_member's_sign": {"agree": 3, "disagree": 0}, "on_each_pair's_order": {"agree": 3, "disagree": 0}}, "HSE06-D3(BJ) against r²SCAN+rVV10": {"on_each_member's_sign": {"agree": 3, "disagree": 0}, "on_each_pair's_order": {"agree": 3, "disagree": 0}, "mean_difference": 0.15, "mean_absolute_difference_as_percent_of_the_mean_size": 15.8, "mean_absolute_difference_in_changes_between_members_as_percent_of_their_mean_size": 6.7}, "rev-vdW-DF2 against r²SCAN+rVV10": {"on_each_member's_sign": {"agree": 3, "disagree": 0}, "on_each_pair's_order": {"agree": 3, "disagree": 0}, "mean_difference": -0.15, "mean_absolute_difference_as_percent_of_the_mean_size": 15.8, "mean_absolute_difference_in_changes_between_members_as_percent_of_their_mean_size": 10.7}, "ωB97M-V against r²SCAN+rVV10": {"on_each_member's_sign": {"agree": 3, "disagree": 0}, "on_each_pair's_order": {"agree": 3, "disagree": 0}, "mean_difference": 0.16, "mean_absolute_difference_as_percent_of_the_mean_size": 16.9, "mean_absolute_difference_in_changes_between_members_as_percent_of_their_mean_size": 21.3}, "RPBE against r²SCAN+rVV10": {"on_each_member's_sign": {"agree": 3, "disagree": 0}, "on_each_pair's_order": {"agree": 3, "disagree": 0}, "mean_difference": -0.31, "mean_absolute_difference_as_percent_of_the_mean_size": 32.7, "mean_absolute_difference_in_changes_between_members_as_percent_of_their_mean_size": 6.7}}}]}